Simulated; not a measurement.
{"material": "amorphous Ge₃₀Sb₂₁Se₂₆S₂₃", "nominal_atomic_percent": {"Ge": 30.0, "S": 23.0, "Sb": 21.0, "Se": 26.0}, "how_its_cells_were_made": "A learned potential (a NEP) cooled 6 melts of about 100 atoms (starting temperature 1200 K) at 0.7 K/ps, under 0.3 GPa, and another, PET-MAD, annealed them. VASP, in r²SCAN+rVV10 without spin, then relaxed each glass's atoms and volume at 0 K. The melts were cooled under a load, which was chosen to bring six trial glasses near their measured densities. So fast a quench leaves more disorder than a real glass has, and the composition may really crystallise or unmix.", "cell": "Number 2 of 6. One cell's values scatter about the glass's.", "atoms_in_the_cell": {"Ge": 31, "S": 24, "Sb": 22, "Se": 27}, "structure": {"method": "A learned potential's quench, last relaxed in r²SCAN+rVV10 by our DFT code.", "cubic_cell_side_angstrom": 14.159, "positions_angstrom": {"Ge": [[4.55, 7.26, 1.58], [11.2, 3.35, 9.53], [1.5, 6.54, 7.62], [1.15, 2.25, 11.53], [9.1, 11.16, 3.61], [6.51, 8.48, 3.78], [12.69, 0.6, 1.53], [11.74, 9.75, 13.7], [6.81, 1.39, 2.29], [1.75, 13.66, 2.85], [7.59, 12.57, 6.23], [3.63, 4.21, 9.63], [0.88, 13.19, 13.35], [11.71, 9.14, 1.95], [9.59, 3.8, 3.34], [4.26, 14.05, 13.45], [10.44, 10.34, 7.55], [11.26, 13.91, 12.72], [2.84, 9.55, 9.86], [1.53, 8.65, 13.25], [4.44, 4.04, 2.8], [3.43, 9.37, 0.64], [9.28, 1.52, 4.91], [11.18, 12.65, 6.8], [7.46, 0.84, 13.0], [13.07, 4.74, 2.91], [10.6, 3.73, 7.2], [11.76, 6.64, 2.02], [12.42, 12.47, 4.64], [3.83, 12.63, 11.4], [3.86, 13.35, 7.32]], "S": [[11.57, 3.19, 2.27], [12.55, 13.62, 8.33], [9.79, 1.87, 10.49], [11.4, 13.82, 3.22], [6.18, 4.54, 4.06], [2.17, 0.88, 13.65], [11.92, 2.3, 5.95], [4.23, 5.17, 0.85], [6.05, 13.96, 7.8], [2.86, 10.67, 2.34], [9.4, 14.04, 6.82], [3.34, 0.94, 5.99], [7.03, 0.82, 4.39], [10.17, 9.6, 5.25], [0.71, 7.05, 5.62], [8.84, 6.08, 8.94], [13.38, 2.84, 9.41], [0.1, 6.41, 9.3], [4.51, 2.16, 9.43], [2.21, 11.55, 12.61], [5.43, 1.77, 12.93], [2.7, 7.92, 11.44], [9.49, 9.54, 1.98], [6.77, 10.64, 3.79]], "Sb": [[8.94, 8.84, 10.32], [10.63, 5.75, 10.68], [6.39, 8.81, 11.6], [5.13, 6.04, 5.72], [9.55, 8.22, 13.15], [12.51, 9.79, 4.44], [5.19, 10.83, 9.9], [12.26, 7.71, 8.57], [13.65, 5.69, 12.64], [4.68, 12.4, 1.64], [11.15, 6.21, 6.37], [9.49, 2.55, 13.33], [2.18, 13.55, 9.4], [13.55, 4.85, 5.58], [13.74, 1.44, 7.41], [0.78, 11.06, 9.02], [1.71, 10.36, 6.29], [5.25, 2.09, 7.02], [8.2, 4.94, 12.36], [9.99, 13.52, 10.31], [1.13, 3.67, 1.76], [7.33, 4.21, 9.76]], "Se": [[8.27, 10.5, 12.38], [7.42, 13.66, 0.93], [0.9, 6.74, 0.44], [7.89, 3.32, 1.4], [7.51, 13.54, 11.16], [13.63, 3.14, 13.18], [4.04, 11.42, 5.98], [2.42, 4.31, 7.59], [7.25, 7.53, 5.83], [0.03, 12.53, 1.31], [0.31, 1.55, 3.17], [11.34, 5.87, 13.91], [2.55, 4.34, 11.71], [3.21, 8.24, 7.79], [5.38, 10.56, 14.12], [13.49, 13.62, 11.65], [13.58, 9.33, 12.21], [4.11, 7.86, 3.97], [2.46, 4.43, 3.96], [9.68, 6.25, 3.05], [10.93, 11.97, 14.1], [4.44, 1.75, 2.24], [8.09, 10.85, 7.97], [5.33, 5.89, 9.48], [8.39, 3.18, 6.61], [0.62, 12.91, 5.07], [6.91, 7.34, 1.73]]}}, "density": {"method": "The volume that VASP's r²SCAN+rVV10 gave after the learned potential's quench.", "known_error": "It was about 4% under the measured density in 32 chalcogenide glasses and films.", "g_per_cm3": 4.58}, "thermal_conductivity": {"method": "Calculated by the harmonic theory of Allen and Feldman, in r²SCAN+rVV10 without spin, by our plane-wave PAW DFT code. That relaxed the cell's atoms again at its volume, to 0.003 eV/Å, and found its force constants by perturbation theory, at 300 eV and Γ. They were interpolated to 4×4×4 wavevectors. The long-ranged forces of the Born charges are left out in this cell, where the filled and empty levels at that k-point, which may be a defect's, lie within 0.5 eV, and the levels there are smeared by 0.05 eV. A mode's diffusivity sums its couplings to the others by the heat flux, and we gave that sum's delta function a Gaussian's standard deviation of 0.43 meV, which is four spacings of the lower half of the modes. The modes have Bose–Einstein statistics, and the structure is frozen at every temperature. Anharmonicity, the long free paths of sound waves, any electrons' heat and a film's interfaces are left out.", "known_error": "It usually reads low, and it failed its check on changes. For about 35 chalcogenide glasses and films at room temperature, it gave a median of about 0.75 of the measured value, and 0.6 to 1.15 for eight in ten. Most bulk selenides read about 0.7, as did Ge₂Sb₂Te₅, the best-measured film, while one laboratory's films and two Te-rich glasses mostly read high. It followed the changes among bulk Ge–Ga–Se glasses, but among like tellurides it did worse than assuming none. Other temperatures are unchecked, and many such glasses soften or crystallise below 600 K.", "at_300_k_w_per_m_k": 0.167, "along_x_y_and_z_at_300_k_w_per_m_k": [0.179, 0.172, 0.15], "by_temperature_w_per_m_k": {"100 K": 0.15, "150 K": 0.16, "200 K": 0.164, "250 K": 0.166, "300 K": 0.167, "400 K": 0.168, "500 K": 0.169, "600 K": 0.169}}, "run_times": ["r²SCAN+rVV10 relaxation, perturbation theory and Allen–Feldman sums in our DFT code (104 atoms): 1,032 s on 16 vCPUs (AMD EPYC)."]}